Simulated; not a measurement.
{"formula": "IrP2", "space_group": "P2_1/c", "property": "refractive index and optical absorption", "method": {"name": "r²SCAN by independent particles, moved to HSE06's gap, without excitons, local fields, phonons or spin–orbit coupling", "program": "dft", "known_error": "In our tests on 54 crystals with direct gaps over 1.2 eV, it missed the refractive index measured below the gap by 3% on average, while Abbe numbers were about a quarter too high, and absorption near the edge was often only half the measured."}, "notes": ["If p, d or f levels of Ir form a band edge, spin–orbit coupling mixes them, which can brighten a weak or forbidden transition, though not one that parity forbids, and can shrink the spread between polarisations.", "The onsets share the error of HSE06's gap. In our tests on nine compounds of Pd, Pt or Ir without moments, none an oxide, fluoride or chloride, HSE06 missed the measured gap by 0.3 eV on average, either way.", "Coordinates of k are in the reciprocal axes of the conventional cell."], "caution": "Some of these results are doubtful; see the notes after them.", "structure": {"cell": {"a": 5.77, "b": 5.806, "c": 5.87, "beta": 111.32}, "sites": [["Ir", "4e", 0.2279, 0.0011, 0.2085], ["P", "4e", 0.1654, 0.1235, 0.8119], ["P", "4e", 0.3422, 0.6183, 0.1298]], "relaxed_in": "r²SCAN", "starting_structure": "a calculated one from the Materials Project"}, "values": {"refractive_index_at_long_wavelengths": 3.72, "electronic_permittivity": 13.8, "refractive_index_at_589_nm": 4.44, "refractive_index_at_589_nm_by_polarisation": {"at 34° from a": 4.15, "at 55° from c": 4.5, "along b": 4.64}, "birefringence_at_long_wavelengths": 0.133, "birefringence_at_589_nm": 0.489, "abbe_number": null, "onset_of_direct_absorption_at_1_per_μm_eV": 2.12, "onset_above_band_gap_eV": 0.95, "onset_of_direct_absorption_at_10_per_μm_eV": 2.42, "direct_absorption_at_589_nm_per_μm": 0, "efficiency_of_an_ideal_solar_cell_0.5_μm_thick_by_direct_absorption_percent": 9.2}, "ground_state": {"method": "r²SCAN", "program": "dft", "energy_above_hull_meV_per_atom": 0, "magnetic_order": "none"}, "notes_on_the_results": {"notes": ["Every transition is moved up by 0.47 eV, which makes the least direct gap 2.12 eV, as in HSE06. The band gap in HSE06 is 1.17 eV, and without phonons nothing is absorbed between the two.", "The transition across r²SCAN's least direct gap, at a point near k = (0.11, 0.42, −0.44), is weak: its Kane energy 2|p|²/m is 0.85 eV, as a mean over polarisations. The first transition at that point whose mean Kane energy is 1 eV or more lies 0.81 eV higher.", "Some polarisation reaches 1 per μm at 2.12 eV, and at 2.23 eV all of them do, a spread of 0.11 eV.", "Up to 9 eV, the mean ε₂, smoothed, has a peak of 25 at 5.0 eV.", "The mean index rises by 0.4129 from 656 to 486 nm, for an Abbe number of 8.4, which doesn't count, since the crystal absorbs at or near those wavelengths.", "Sunlight (AM1.5G) offers 41.6 mA/cm² above the band gap of 1.17 eV, of which a film 500 nm thick on a mirror, with no reflection at its front, absorbs 11.9. With only the radiative loss of a perfect absorber with that gap, a film's efficiency would be 9.2%. That counts only direct absorption. With so indirect a gap a real film also absorbs with a phonon's help, as silicon does, and could be far more efficient.", "The remaining notes are on the crystal's structure and ground state.", "At its size, the gap in r²SCAN is typically 20 to 40% too narrow, by our tests, and can be under half the real one."]}, "run_times": {"this_property": ["HSE06 single point with band energies (12 atoms, 80 k-points, bands at 5 k-points): 2.1 min on 16 vCPUs (AMD EPYC).", "r²SCAN single point with independent-particle optics, 2 runs (12 atoms, 180 k-points): 15 s (1 k-point for the optics, 39 empty bands) and 8.6 min (59 empty bands) on 4 vCPUs (AMD EPYC).", "Together these used 68 vCPU-minutes."]}}